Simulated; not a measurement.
{"formula": "BaZnFeF7", "space_group": "P2_1/c", "property": "dielectric response", "method": {"name": "r²SCAN+U (U = 2.5 eV on Fe) finite displacements for the vibrations and the Born charges, by forces and Berry phases, and HSE06 perturbation theory for the electronic permittivity, at 0 K, in its magnetic order", "program": "dft", "known_error": "In our tests of this method on magnetic insulators in which HSE06 gave a value, most of them with a U, the electronic permittivity was typically 5% from the measured one (12 crystals, whose mean errors reached 10%), and the static one typically 7% (15, many measured at room temperature, whose mean errors reached 21%)."}, "notes": ["Perturbation theory here doesn't take r²SCAN with spin, so the electronic permittivity is HSE06's, on the same structure.", "The indices and the reflectance, at normal incidence, hold well below the gap and above the vibrations, and the polarisability is by Clausius and Mossotti's relation. A single permittivity is a mean over directions, and the single index and the reflectance follow from the mean electronic permittivity. The principal indices are listed lowest first, and the birefringence is their spread.", "Tensors have x along a and y in the plane of a and b, and a Born tensor is that of the atom at its site's listed position, with a row for each direction of the field. An element's sites are numbered in the structure's order.", "The listed frequencies are harmonic, at Γ and transverse, with each degenerate set given once. Stability away from Γ wasn't calculated.", "The remaining notes are on the crystal's structure and ground state.", "In our tests on five chlorides and bromides, the gap in r²SCAN with a U was up to 1.5 eV too narrow. We have tested no fluoride, whose gap may be several eV too narrow.", "r²SCAN+U can choose the wrong magnetic order, or give one to a crystal that really has none."], "caution": "The crystal's structure or ground state is in some doubt; see the notes after the results.", "structure": {"cell": {"a": 5.573, "b": 9.926, "c": 9.554, "beta": 92.85}, "sites": [["Ba", "4e", 0.2394, 0.1813, 0.0015], ["Zn", "4e", 0.2006, 0.6027, 0.8102], ["Fe", "4e", 0.3028, 0.609, 0.1877], ["F", "4e", 0.0239, 0.7095, 0.247], ["F", "4e", 0.1104, 0.5412, 0.6255], ["F", "4e", 0.1338, 0.0509, 0.6278], ["F", "4e", 0.2433, 0.6917, 0.001], ["F", "4e", 0.3864, 0.0572, 0.3783], ["F", "4e", 0.3904, 0.5404, 0.367], ["F", "4e", 0.4779, 0.7222, 0.7474]], "relaxed_in": "r²SCAN+U (U = 2.5 eV on Fe)", "starting_structure": "a measured one from the Crystallography Open Database"}, "values": {"static_permittivity": 10.2, "electronic_permittivity": 2.44, "ionic_permittivity": 7.78, "refractive_index": 1.56, "principal_refractive_indices": [1.55, 1.567, 1.572], "birefringence": 0.022, "reflectance_below_the_gap": 0.048, "electronic_polarisability_Å3_per_formula_unit": 10.2, "static_permittivity_tensor": [[10.6, 0, -0.5], [0, 9.45, 0], [-0.5, 0, 10.6]], "electronic_permittivity_tensor": [[2.42, 0, 0.03], [0, 2.45, 0], [0.03, 0, 2.45]], "born_charges_e": [{"site": "Ba", "mean": 2.73, "tensor": [[2.7, 0.08, 0.06], [0.05, 2.81, -0.05], [0.07, -0.01, 2.67]]}, {"site": "Zn", "mean": 2.3, "tensor": [[2.22, 0, 0.07], [0.16, 2.36, -0.15], [0.06, 0.07, 2.33]]}, {"site": "Fe", "mean": 3.35, "tensor": [[3.29, 0.02, 0.08], [-0.12, 3.35, 0.11], [0.08, -0.07, 3.4]]}, {"site": "F1", "mean": -1.22, "tensor": [[-1.34, 0.26, 0.17], [0.24, -1.26, -0.17], [0.16, -0.13, -1.05]]}, {"site": "F2", "mean": -1.18, "tensor": [[-1.03, 0.19, -0.18], [0.18, -1.24, -0.18], [-0.16, -0.18, -1.28]]}, {"site": "F3", "mean": -1.2, "tensor": [[-1.31, 0.51, -0.01], [0.44, -1.44, 0.22], [-0.02, 0.24, -0.84]]}, {"site": "F4", "mean": -1.22, "tensor": [[-0.95, 0.06, -0.12], [0.05, -0.9, 0.14], [-0.14, 0.13, -1.81]]}, {"site": "F5", "mean": -1.17, "tensor": [[-1.5, -0.39, 0.15], [-0.39, -1.16, -0.07], [0.18, -0.06, -0.84]]}, {"site": "F6", "mean": -1.2, "tensor": [[-0.93, -0.13, -0.23], [-0.09, -1.1, 0.34], [-0.24, 0.35, -1.56]]}, {"site": "F7", "mean": -1.2, "tensor": [[-1.15, 0.07, 0.01], [0.06, -1.42, 0.22], [0.02, 0.19, -1.03]]}], "infrared_active_frequencies_cm-1": [58, 73, 73, 82, 84, 88, 96, 104, 120, 129, 130, 134, 144, 145, 151, 158, 167, 168, 173, 176, 177, 183, 193, 197, 201, 222, 223, 232, 232, 246, 247, 254, 267, 283, 286, 296, 302, 308, 314, 323, 343, 345, 350, 360, 370, 410, 419, 439, 441, 451, 467, 475, 475, 481, 504, 537, 561], "permittivity_that_each_adds": [0.02, 0.01, 0.06, 1.78, 0.22, 0.04, 1.06, 0.0, 0.54, 0.01, 0.09, 0.01, 0.55, 0.21, 0.47, 0.23, 0.0, 0.02, 0.07, 0.16, 0.0, 0.18, 0.02, 0.03, 0.01, 0.02, 0.05, 0.01, 0.0, 0.01, 0.01, 0.26, 0.15, 0.14, 0.02, 0.18, 0.02, 0.03, 0.07, 0.18, 0.0, 0.04, 0.05, 0.01, 0.03, 0.05, 0.08, 0.06, 0.03, 0.21, 0.01, 0.2, 0.03, 0.0, 0.02, 0.04, 0.01], "other_optical_frequencies_cm-1": [62, 70, 78, 80, 83, 86, 95, 102, 106, 112, 122, 123, 124, 126, 129, 139, 142, 151, 156, 167, 170, 171, 177, 183, 189, 197, 210, 212, 223, 223, 236, 247, 248, 255, 260, 266, 280, 288, 299, 299, 306, 313, 335, 342, 347, 357, 358, 374, 384, 395, 443, 447, 462, 462, 474, 482, 520, 542, 545, 566], "highest_polar_longitudinal_frequency_cm-1": 582}, "ground_state": {"method": "r²SCAN+U", "program": "dft", "energy_above_hull_meV_per_atom": 0, "magnetic_order": "antiferromagnetic", "kind_of_order_is_decided_in_this_method": false}, "notes_on_the_results": {"notes": ["Of the 7.78 that the ions add to the mean permittivity, 1.78 comes from the vibration at 82 cm⁻¹ (kinetic energy 51% Ba and 35% F) and 1.06 from that at 96 cm⁻¹ (49% Ba and 37% F). The polar vibrations' mean frequency, weighted by what each adds and taken over inverse squares, is 117 cm⁻¹.", "The lowest optical vibration's kinetic energy is 67% Ba and 19% F, and the highest one's 71% F and 24% Fe.", "The structure's symmetry forbids piezoelectricity.", "For comparison, the crystal was relaxed again and calculated wholly in PBEsol, with a U of 3.5 eV on Fe. Its volume there is 0.5% smaller. That gives a mean electronic permittivity of 2.79 and a static one of 12.1, with the lowest vibration at 50 cm⁻¹. That relaxation, and any run in PBEsol with phonons or Berry phases, count in this record's times, but not in its values.", "The remaining notes are on the crystal's structure and ground state.", "The magnetic order is undecided, since the lowest states are too close to rank with confidence."]}, "run_times": {"this_property": ["r²SCAN+U finite-difference Γ-point phonons with their ground state (40 atoms, 20 k-points, spin-polarised): 2.2 h on 16 vCPUs (AMD EPYC).", "r²SCAN+U single point with Berry-phase polarisation, 61 runs (40 atoms, 36 k-points, spin-polarised): 4.3 to 8.9 min each on 16 vCPUs (AMD EPYC), summing to 5.8 h.", "HSE06 single point (40 atoms, 6 k-points, spin-polarised): 67 s on 16 vCPUs (AMD EPYC).", "HSE06 DFPT permittivity and Born charges with their ground state (40 atoms, 6 k-points, spin-polarised): 15 min on 32 vCPUs (AMD EPYC).", "PBEsol+U single point, 2 runs (40 atoms, spin-polarised): 30 s (20 k-points) and 2.5 min (84 k-points) on 16 vCPUs (AMD EPYC).", "PBEsol+U relaxation (40 atoms, 20 k-points, spin-polarised, 5 steps): 44 s on 16 vCPUs (AMD EPYC).", "PBEsol+U single point with band energies, 2 runs (40 atoms, 84 k-points, spin-polarised): 2.6 min (bands at 61 k-points) and 3.2 min (bands at 75 k-points) on 16 vCPUs (AMD EPYC).", "PBEsol+U DFPT Γ-point phonons, permittivity and Born charges with their ground state (40 atoms, 45 k-points, 96-point k-mesh for the field's response in a reduced basis, spin-polarised): 2.5 h on 32 vCPUs (AMD EPYC).", "Together these used 219 vCPU-hours."]}}